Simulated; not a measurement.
{"formula": "C7H3BaNO4", "space_group": "C2/c", "property": "relaxed structure and formation energy", "method": {"name": "r²SCAN+rVV10", "program": "dft", "known_error": "On molecular and organic crystals with hydrogen in our tests, none with a Hubbard U, it put 14 formation energies 0.1 eV per atom below their measured enthalpies, and made volumes 5% too small, on average. Its competing phases and elements may have used any of our builds. Put on one zero, their energies agreed within 0.13 meV per atom in nine of ten, but about one magnetic run in fifty ended in another state."}, "notes": ["The hull is built from a list of measured and predicted phases of these elements, in the same method. Most of those were relaxed by a learned potential and then loosely by DFT, which in a few left the potential's cell as it was.", "An organic compound can lie far above the hull and still keep, since its bonds change only over high barriers.", "The groups are judged by their atoms' distances, and leave out bonds to metals.", "A label such as C1 counts that element's sites, in the structure's order.", "The formation energy is relative to bcc Ba, graphite, O₂ molecules, N₂ molecules and H₂ molecules.", "Our list of phases has no other structure of this formula, so none was compared.", "The gap in r²SCAN+rVV10 is typically 20 to 30% too narrow, by our tests."], "structure": {"cell": {"a": 11.668, "b": 7.127, "c": 17.417, "beta": 93.21}, "sites": [["Ba", "8f", 0.1671, 0.145, 0.1942], ["C", "8f", 0.0391, 0.2112, 0.9036], ["C", "8f", 0.053, 0.2872, 0.4592], ["C", "8f", 0.0683, 0.2954, 0.5969], ["C", "8f", 0.0968, 0.1764, 0.9742], ["C", "8f", 0.1059, 0.3181, 0.3828], ["C", "8f", 0.1139, 0.3362, 0.5268], ["C", "8f", 0.1356, 0.3398, 0.6707], ["O", "8f", 0.0589, 0.2362, 0.3249], ["O", "8f", 0.1284, 0.2273, 0.7261], ["O", "8f", 0.1931, 0.4204, 0.3825], ["O", "8f", 0.1977, 0.4848, 0.6726], ["N", "8f", 0.0522, 0.2098, 0.0416], ["H", "8f", 0.0771, 0.1765, 0.85], ["H", "8f", 0.1826, 0.1166, 0.9766], ["H", "8f", 0.1971, 0.4015, 0.5243]], "relaxed_in": "r²SCAN+rVV10", "before_relaxation": {"source": "a measured one from the Crystallography Open Database", "space_group": "C2/c", "cell": {"a": 11.757, "b": 7.212, "c": 17.455, "beta": 93.47}, "sites": [["Ba", "8f", 0.1673, 0.1464, 0.195], ["C", "8f", 0.038, 0.2113, 0.905], ["C", "8f", 0.0531, 0.2891, 0.4582], ["C", "8f", 0.0685, 0.2964, 0.5955], ["C", "8f", 0.0947, 0.1758, 0.9755], ["C", "8f", 0.1053, 0.3203, 0.3817], ["C", "8f", 0.1129, 0.3374, 0.5258], ["C", "8f", 0.1353, 0.3393, 0.6708], ["O", "8f", 0.0598, 0.2342, 0.3248], ["O", "8f", 0.1304, 0.2243, 0.7244], ["O", "8f", 0.1894, 0.4244, 0.3811], ["O", "8f", 0.194, 0.4849, 0.6735], ["N", "8f", 0.0511, 0.2101, 0.0426], ["H", "8f", 0.0701, 0.1792, 0.8594], ["H", "8f", 0.1674, 0.1251, 0.9759], ["H", "8f", 0.1828, 0.3973, 0.5245]]}}, "values": {"formation_energy_eV_per_atom": -0.841, "energy_above_hull_meV_per_atom": 190, "cohesive_energy_eV_per_atom": 5.8, "band_gap_eV": 3.42, "gap_is_direct": false, "least_direct_gap_eV": 3.45, "density_g_per_cm3": 2.78, "volume_Å3_per_atom": 11.3, "magnetic_order": "none", "covalent_groups_of_non_metals_per_formula_unit": {"C7H3NO4": 1}, "dimensions_of_bonding": 3, "is_polar": false, "nearest_neighbours_Å": {"C–H": 1.08, "C–O": 1.25, "C–N": 1.33, "C–C": 1.39, "Ba–O": 2.69}, "neighbours": {"Ba": "7 O at 2.69 to 2.88 Å and 1 N at 2.95 Å", "C1 and C6": "1 H at 1.08 Å and 2 C at 1.39 Å (C–C–C 118 to 119°)", "C2": "1 N at 1.35 Å and 2 C at 1.39 and 1.51 Å", "C3": "3 C (2 at 1.39 and 1 at 1.50 Å)", "C4": "1 H at 1.09 Å, 1 N at 1.33 Å and 1 C at 1.39 Å (N–C–C 124°)", "C5 and C7": "2 O at 1.25 to 1.26 Å (124 to 126° apart) and 1 C at 1.50 to 1.51 Å", "O1, O2 and O4": "1 C at 1.26 Å and 2 Ba at 2.69 to 2.88 Å", "O3": "1 C at 1.25 Å and 1 Ba at 2.69 Å", "N": "2 C at 1.33 and 1.35 Å (118° apart) and 1 Ba at 2.95 Å", "H1, H2 and H3": "1 C at 1.08 to 1.09 Å"}, "shortest_distances_of_other_pairs_Å": {"Ba–C": 3.2}, "lowest_mixture_of_other_formulas": [{"formula": "NH4CH2O2N", "space_group": "Ibam", "share_of_atoms": 0.344, "formation_energy_eV_per_atom": -0.731, "structure_is_from": "the Materials Project"}, {"formula": "C", "share_of_atoms": 0.344}, {"formula": "BaCO3", "space_group": "Pnma", "share_of_atoms": 0.312, "formation_energy_eV_per_atom": -2.494, "structure_is_from": "the Materials Project"}], "energy_above_that_mixture_meV_per_atom": 190}, "measured": ["Measured at an unlisted temperature: a = 11.757 Å, b = 7.212 Å, c = 17.455 Å and β = 93.47° (Shuai et al., Acta Crystallographica E, 2010; COD 2226622). The relaxed volume is 2.1% smaller. In the measured cell, the relaxed fractional coordinates put every atom but H within 0.06 Å of its measured place, and every H within 0.19 Å. A measured place of H is often rough, above all where it was found with X-rays, which hardly see H and put it too near the atom that it is bonded to."], "notes_on_the_results": {"notes": ["DFT reaches this structure both by itself and after a learned potential has taken the relaxation's first steps. No distortion of lower symmetry was looked for, except any that an order of spins or orbitals brings, so the crystal may be unstable against one.", "Through its 7 O and 1 N, Ba shares edges with 3 Ba. That count leaves out C.", "No moments survive from a start with parallel spins.", "The band gap is indirect, from the zone-boundary point k = (0.5, 0.5, 0) to the zone-boundary point k = (1, 0, 0). The least direct gap lies at the zone-boundary point k = (1, 0, 0). Here k is in the reciprocal axes of the conventional cell."]}, "run_times": {"relaxation_and_ground_state": ["The learned potential PET-MAD, first guess at the structure, which DFT may not use (64 atoms): 19 s on 4 vCPUs (AMD EPYC).", "r²SCAN+rVV10 single point, 3 runs (64 atoms): from 12 s (16 k-points, spin-polarised) to 19 s (72 k-points) on 16 vCPUs (AMD EPYC), summing to 44 s.", "r²SCAN+rVV10 relaxation, 2 runs (64 atoms, 8 steps): 18 s (9 k-points) and 25 s (16 k-points) on 16 vCPUs (AMD EPYC).", "r²SCAN+rVV10 single point with band energies, 2 runs (64 atoms, 16 k-points): 17 s (bands at 28 k-points) and 19 s (bands at 34 k-points) on 16 vCPUs (AMD EPYC).", "Together these used 34 vCPU-minutes."]}}